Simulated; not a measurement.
{"formula": "Sr2Mn2Si2C", "space_group": "C2/m", "property": "band gap", "method": {"name": "HSE06, without phonons or spin–orbit coupling", "program": "dft", "known_error": "In our tests HSE06 closed several narrow gaps, of up to 0.3 eV, and an optical one of 0.75 eV. A zero can also be false where the real crystal has a lower symmetry."}, "notes": ["The remaining notes are on the crystal's structure and ground state.", "r²SCAN can give a metal moments that are too large, or that the real one lacks, and can choose the wrong order."], "values": {"band_gap_eV": 0.0}, "structure": {"cell": {"a": 11.315, "b": 4.257, "c": 7.435, "beta": 131.25}, "sites": [["Sr", "4i", 0.43, 0, 0.6943], ["Mn", "4i", 0.1956, 0, 0.0821], ["Si", "4i", 0.1494, 0, 0.7094], ["C", "2a", 0, 0, 0]], "relaxed_in": "r²SCAN", "starting_structure": "a calculated one from the Alexandria database"}, "ground_state": {"method": "r²SCAN", "program": "dft", "energy_above_hull_meV_per_atom": 98, "band_gap_eV": 0.0, "magnetic_order": "antiferromagnetic"}, "notes_on_the_results": {"notes": ["The valence and conduction bands overlap, by at least 0.33 eV."]}, "run_times": {"this_property": ["HSE06 single point with band energies (14 atoms, 80 k-points, bands at 7 k-points, spin-polarised): 55 s on 16 vCPUs (AMD EPYC).", "HSE06 single point (14 atoms, 80 k-points, spin-polarised): 32 s on 16 vCPUs (AMD EPYC).", "Together these used 23 vCPU-minutes."]}}